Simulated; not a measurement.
{"formula": "Ca3Mg2Cu2Sb4", "space_group": "P-3m1", "property": "electric field gradients and quadrupole couplings", "method": {"name": "r²SCAN+rVV10", "program": "dft", "known_error": "In our tests on 74 crystals, 83 quadrupole couplings of various elements lay typically 10% from the measured ones, and within 25% four times in five, though small ones can be far off."}, "notes": ["The gradients are for atoms at rest. Vzz is the tensor's principal value of largest size. A coupling is the size of eQVzz/h, for the isotope's tabulated quadrupole moment Q (Stone, IAEA, INDC(NDS)-0833, 2021). A site's number counts its element's sites in the structure's order.", "Spin–orbit coupling is left out, which can move the gradients at and beside Sb. In our tests it moved some heavy elements' by next to nothing, and Bi's in Bi₂Se₃ by over half.", "The remaining notes are on the crystal's structure and ground state.", "With spin–orbit coupling a gap in r²SCAN+rVV10 is usually too narrow, so it needn't be nearer the real one than the gap without."], "caution": "The crystal's structure or ground state is in some doubt; see the notes after the results.", "values": {"sites": {"Ca1": {"Vzz_1e21_V_per_m2": 0.022, "asymmetry": 0.0, "isotope": "43Ca", "quadrupole_coupling_size_MHz": 0.022, "highest_NQR_line_MHz": 0.005}, "Ca2": {"Vzz_1e21_V_per_m2": -0.101, "asymmetry": 0.0, "isotope": "43Ca", "quadrupole_coupling_size_MHz": 0.1, "highest_NQR_line_MHz": 0.021}, "Mg": {"Vzz_1e21_V_per_m2": 0.31, "asymmetry": 0.0, "isotope": "25Mg", "quadrupole_coupling_size_MHz": 1.48, "highest_NQR_line_MHz": 0.443}, "Cu": {"Vzz_1e21_V_per_m2": 5.91, "asymmetry": 0.0, "Vzz_axis": "along c", "isotope": "63Cu", "quadrupole_coupling_size_MHz": 31.4, "highest_NQR_line_MHz": 15.7}, "Sb1": {"Vzz_1e21_V_per_m2": -9.93, "asymmetry": 0.0, "isotope": "121Sb", "quadrupole_coupling_size_MHz": 130, "highest_NQR_line_MHz": 39.1}, "Sb2": {"Vzz_1e21_V_per_m2": 7.33, "asymmetry": 0.0, "isotope": "121Sb", "quadrupole_coupling_size_MHz": 96.2, "highest_NQR_line_MHz": 28.9}}}, "structure": {"cell": {"a": 4.508, "c": 15.697}, "sites": [["Ca", "1a", 0, 0, 0], ["Ca", "2c", 0, 0, 0.2564], ["Mg", "2d", "1/3", "2/3", 0.4381], ["Cu", "2d", "1/3", "2/3", 0.8702], ["Sb", "2d", "1/3", "2/3", 0.1278], ["Sb", "2d", "1/3", "2/3", 0.6244]], "relaxed_in": "r²SCAN+rVV10", "starting_structure": "a calculated one from the Alexandria database"}, "ground_state": {"method": "r²SCAN+rVV10", "program": "dft", "energy_above_hull_meV_per_atom": 13, "magnetic_order": "none"}, "notes_on_the_results": {"notes": ["By Löwdin's projections, Cu's d orbitals hold 9.81 electrons, and dxy + dx²−y² − (dxz + dyz)/2 − dz² is −0.05, with z along the axis of Vzz. These counts move charge from anions to cations, so they compare only between sites with like neighbours, and to about 0.03 electron. A positive imbalance makes Vzz more positive, but uneven p orbitals, which aren't counted, often outweigh it.", "The remaining notes are on the crystal's structure and ground state.", "In r²SCAN+rVV10, a gap as narrow as this crystal's is often half the real one, or less."]}, "run_times": {"this_property": ["r²SCAN+rVV10 single point with electric field gradients (11 atoms, 192 k-points): 23 s on 4 vCPUs (AMD EPYC).", "r²SCAN+rVV10 single point (11 atoms, 192 k-points): 28 s on 4 vCPUs (AMD EPYC).", "Together these used 3.4 vCPU-minutes."]}}